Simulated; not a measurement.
{"formula": "Ca2TiSn2O8", "space_group": "C2/m", "property": "electric field gradients and quadrupole couplings", "method": {"name": "r²SCAN", "program": "dft", "known_error": "In our tests on 74 crystals, 83 quadrupole couplings of various elements lay typically 10% from the measured ones, and within 25% four times in five, though small ones can be far off."}, "notes": ["The gradients are for atoms at rest. Vzz is the tensor's principal value of largest size. A coupling is the size of eQVzz/h, for the isotope's tabulated quadrupole moment Q (Stone, IAEA, INDC(NDS)-0833, 2021). A site's number counts its element's sites in the structure's order.", "Spin–orbit coupling is left out, which can move the gradients at and beside Sn. In our tests it moved some heavy elements' by next to nothing, and Bi's in Bi₂Se₃ by over half.", "The remaining notes are on the crystal's structure and ground state.", "In a wide-gap oxide of Ti, V, Nb, Ta, Mo or W, the gap in r²SCAN is typically 0 to 15% below the measured edge of absorption, by our tests."], "caution": "Some of these results are doubtful; see the notes after them.", "values": {"sites": {"Ca": {"Vzz_1e21_V_per_m2": -2.41, "asymmetry": 0.55, "isotope": "43Ca", "quadrupole_coupling_size_MHz": 2.37, "highest_NQR_line_MHz": 0.492}, "Ti": {"Vzz_1e21_V_per_m2": 3.58, "asymmetry": 0.77, "Vzz_axis": "at 80° to its shortest bond (to O)", "isotope": "49Ti", "quadrupole_coupling_size_MHz": 21.4, "highest_NQR_line_MHz": 4.29}, "Sn": {"Vzz_1e21_V_per_m2": 6.83, "asymmetry": 0.04}, "O1": {"Vzz_1e21_V_per_m2": 4.31, "asymmetry": 0.51, "isotope": "17O", "quadrupole_coupling_size_MHz": 2.67, "highest_NQR_line_MHz": 0.765}, "O2": {"Vzz_1e21_V_per_m2": -7.12, "asymmetry": 0.97, "isotope": "17O", "quadrupole_coupling_size_MHz": 4.4, "highest_NQR_line_MHz": 1.17}, "O3": {"Vzz_1e21_V_per_m2": 5.27, "asymmetry": 0.56, "isotope": "17O", "quadrupole_coupling_size_MHz": 3.26, "highest_NQR_line_MHz": 0.929}}}, "structure": {"cell": {"a": 11.23, "b": 6.349, "c": 5.152, "beta": 109.79}, "sites": [["Ca", "4i", 0.2783, 0, 0.8528], ["Ti", "2a", 0, 0, 0], ["Sn", "4h", 0, 0.2609, 0.5], ["O", "4i", 0.1, 0, 0.4041], ["O", "4i", 0.3892, 0, 0.5514], ["O", "8j", 0.1064, 0.2138, 0.9076]], "relaxed_in": "r²SCAN", "starting_structure": "a calculated one from the Open Quantum Materials Database"}, "ground_state": {"method": "r²SCAN", "program": "dft", "energy_above_hull_meV_per_atom": 63, "magnetic_order": "none"}, "notes_on_the_results": {"notes": ["Where the asymmetry is near 1, Vzz's sign and axis say little."]}, "run_times": {"this_property": ["r²SCAN single point with electric field gradients (13 atoms, 216 k-points): 18 s on 4 vCPUs (AMD EPYC)."]}}